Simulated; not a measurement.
{"formula": "CsAs4F13", "space_group": "I-4", "property": "band gap under pressure", "method": {"name": "r²SCAN, from cells of slightly less and more volume with the shape and atoms relaxed, at 0 K", "program": "dft", "known_error": "In our tests of r²SCAN on nine mostly stiff crystals without moments, the gap's dE/d ln V was on average 1.0 eV from the measured one and its dE/dP 7 meV per GPa, though a soft crystal's error per GPa can be many times that."}, "notes": ["The remaining notes are on the crystal's structure and ground state.", "The gap of a halide in r²SCAN is typically 25 to 35% too narrow, by our tests."], "caution": "Some of these results are doubtful; see the notes after them.", "structure": {"cell": {"a": 9.503, "c": 6.759}, "sites": [["Cs", "2a", 0, 0, 0], ["As", "8g", 0.0137, 0.3055, 0.4844], ["F", "2c", 0, 0.5, 0.25], ["F", "8g", 0.0764, 0.1658, 0.6367], ["F", "8g", 0.0835, 0.6463, 0.9237], ["F", "8g", 0.1141, 0.2409, 0.2885]], "relaxed_in": "r²SCAN", "starting_structure": "a measured one from the Crystallography Open Database"}, "values": {"gap_slope_with_pressure_meV_per_GPa": -30.8, "gap_slope_with_log_volume_eV": 0.47, "least_direct_gap_slope_with_log_volume_eV": 0.33, "hydrostatic_bulk_modulus_GPa": 15.3}, "ground_state": {"method": "r²SCAN", "program": "dft", "energy_above_hull_meV_per_atom": 0, "band_gap_eV": 5.84, "magnetic_order": "none"}, "notes_on_the_results": {"notes": ["With 2% less and more volume (steps of 0.02 in ln V), and the shape and atoms relaxed, the pressure changes by +0.33 and −0.28 GPa, which is a bulk modulus of 15.3 GPa. Each 1% of volume changes a by 0.43% and c by 0.13%.", "The r²SCAN gap changes by −9 meV when squeezed and by +9 meV when stretched, so dE/d ln V is 0.47 eV and dE/dP is −30.8 meV per GPa.", "The least direct gap changes by −7 meV when squeezed and by +6 meV when stretched, so its dE/d ln V is 0.33 eV and its dE/dP is −21.7 meV per GPa.", "A slope of under 1 eV in the volume is within the method's error, so even its sign is unsure."]}, "run_times": {"this_property": ["r²SCAN relaxation in a fixed cell, 7 runs (18 atoms, 160 k-points): from 11 s (1 step) to 42 s (6 steps) on 16 vCPUs (AMD EPYC), summing to 2.4 min.", "r²SCAN single point with band energies, 3 runs (18 atoms, 32 k-points, bands at 39 k-points): 10 to 11 s each on 16 vCPUs (AMD EPYC), summing to 31 s.", "Together these used 46 vCPU-minutes."]}}